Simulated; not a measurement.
{"formula": "AuSbSe", "space_group": "Pca2_1", "property": "effective masses", "method": {"name": "r²SCAN+rVV10 without spin–orbit coupling or phonons, as the bare bands' conductivity masses, averaged over each edge's carriers at 300 K", "program": "The DFT code and BoltzTraP2 26.3.1", "known_error": "In our tests against HSE06 with spin–orbit coupling, r²SCAN's mean masses were 8% off for the electrons of 12 semiconductors and 13% off for the holes of nine, which were mostly too light."}, "notes": ["The layers lie in the bc plane.", "A carrier's mass is the harmonic mean over directions.", "The distance to the next band is the least at one k-point, among the states within 0.1 eV of the edge.", "Spin–orbit coupling on its heavy atoms can change the masses markedly.", "Coordinates of k are in the reciprocal axes of the conventional cell.", "The remaining notes are on the crystal's structure and ground state.", "Without spin–orbit coupling, a narrow gap in r²SCAN+rVV10 of a compound of Sb, Te, Hg or Tl can be too wide as well as too narrow."], "caution": "The crystal's structure or ground state is in some doubt; see the notes after the results.", "structure": {"cell": {"a": 8.351, "b": 6.231, "c": 6.003}, "sites": [["Au", "4a", 0.0037, 0.2469, 0], ["Sb", "4a", 0.1064, 0.3674, 0.4002], ["Se", "4a", 0.1006, 0.8681, 0.1133]], "relaxed_in": "r²SCAN+rVV10", "starting_structure": "a calculated one from the Alexandria database"}, "values": {"electron_mass_mₑ": 0.26, "electron_masses_by_direction_mₑ": {"along c": 0.16, "along a": 0.29, "along b": 0.5}, "electron_mass_within_layers_mₑ": 0.25, "electron_density_of_states_mass_mₑ": 0.43, "effective_density_of_conduction_states_at_300_K_per_cm3": 7.1e+18, "conduction_bottom_at": "near k = (0, 0.48, 0.29)", "distance_to_the_next_conduction_band_eV": 0.42, "hole_mass_mₑ": 0.55, "hole_masses_by_direction_mₑ": {"along a": 0.35, "along c": 0.47, "along b": 2.2}, "hole_mass_within_layers_mₑ": 0.78, "hole_density_of_states_mass_mₑ": 1.9, "effective_density_of_valence_states_at_300_K_per_cm3": 6.4e+19, "valence_top_at": "near k = (0, 0, 0.3)", "distance_to_the_next_valence_band_eV": 0.31}, "ground_state": {"method": "r²SCAN+rVV10", "program": "dft", "energy_above_hull_meV_per_atom": 31, "magnetic_order": "none"}, "notes_on_the_results": {"notes": ["The remaining notes are on the crystal's structure and ground state.", "Another structure of this formula, one built by analogy with a form of AuSbTe, in space group C2/c, lies 30 meV per atom below the crystal."]}, "run_times": {"this_property": ["r²SCAN+rVV10 single point with band energies, 6 runs (12 atoms, 72 k-points): from 13 s (bands at 45 k-points) to 90 s (bands at 273 k-points) on 16 vCPUs (Intel Xeon), summing to 5.1 min.", "r²SCAN+rVV10 single point with band energies (12 atoms, 72 k-points, bands at 2 k-points): 38 s on 4 vCPUs (Intel Xeon).", "BoltzTraP2, band interpolation and Boltzmann transport (12 atoms, 4 bands, 789 irreducible k-points): 22 s on 4 vCPUs (Intel Xeon).", "Together these used 86 vCPU-minutes."]}}